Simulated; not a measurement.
{"formula": "Ba2LaSbO6", "space_group": "Fm-3m", "property": "relaxed structure and formation energy", "method": {"name": "r²SCAN", "program": "dft", "known_error": "On oxides and halides in our tests, it missed measured formation enthalpies by 0.07 eV per atom and volumes by 1% on average. Its competing phases and elements may have used any of our builds. Put on one zero, their energies agreed within 0.13 meV per atom in nine of ten, but about one magnetic run in fifty ended in another state."}, "notes": ["A learned potential took the relaxation's first steps, and DFT finished it. No distortion of lower symmetry was looked for, except any that an order of spins or orbitals brings, so the crystal may be unstable against one.", "The values with spin–orbit coupling rest on a further run, with no atom moved. All the others leave it out.", "The hull is built from a list of measured and predicted phases of these elements, in the same method. Most of those were relaxed by a learned potential and then loosely by DFT, which in a few left the potential's cell as it was.", "The formation energy is relative to bcc Ba, double hcp La, rhombohedral Sb and O₂ molecules.", "The relaxed crystal is itself among the listed phases, one from the Materials Project.", "The gap in r²SCAN is typically 20 to 30% too narrow, by our tests."], "values": {"formation_energy_eV_per_atom": -2.854, "energy_above_hull_meV_per_atom": 9, "cohesive_energy_eV_per_atom": 5.61, "band_gap_eV": 4.94, "gap_is_direct": true, "least_direct_gap_eV": 4.94, "density_g_per_cm3": 6.44, "volume_Å3_per_atom": 16.28, "magnetic_order": "none", "formation_energy_with_spin_orbit_eV_per_atom": -2.85, "band_gap_with_spin_orbit_eV": 4.94, "least_direct_gap_with_spin_orbit_eV": 4.94, "dimensions_of_bonding": 3, "is_polar": false, "nearest_neighbours_Å": {"Sb–O": 1.99, "La–O": 2.34, "Ba–O": 3.07}, "neighbours": {"Ba": "12 O at 3.07 Å [BaO₁₂ cuboctahedron]", "La": "6 O at 2.34 Å [LaO₆ octahedron]", "Sb": "6 O at 1.99 Å [SbO₆ octahedron]", "O": "1 Sb at 1.99 Å, 1 La at 2.34 Å and 4 Ba at 3.07 Å"}, "shortest_distances_of_other_pairs_Å": {"Ba–La": 3.75, "Ba–Sb": 3.75}, "lowest_mixture_of_other_formulas": [{"formula": "Ba5Sb2O10", "space_group": "Cmc2_1", "share_of_atoms": 0.68, "formation_energy_eV_per_atom": -2.533, "structure_is_by_analogy": true}, {"formula": "La3SbO7", "space_group": "Cmcm", "share_of_atoms": 0.22, "formation_energy_eV_per_atom": -3.158, "structure_is_from": "the Materials Project"}, {"formula": "La2O3", "space_group": "P-3m1", "share_of_atoms": 0.1, "formation_energy_eV_per_atom": -3.683, "structure_is_from": "the Materials Project"}], "energy_above_that_mixture_meV_per_atom": -68}, "structure": {"cell": {"a": 8.667}, "sites": [["Ba", "8c", 0.25, 0.25, 0.25], ["La", "4a", 0, 0, 0], ["Sb", "4b", 0.5, 0.5, 0.5], ["O", "24e", 0.2705, 0, 0]], "relaxed_in": "r²SCAN", "before_relaxation": {"source": "a calculated one from the Open Quantum Materials Database", "space_group": "Fm-3m", "cell": {"a": 8.657}, "sites": [["Ba", "8c", 0.25, 0.25, 0.25], ["La", "4a", 0, 0, 0], ["Sb", "4b", 0.5, 0.5, 0.5], ["O", "24e", 0.2687, 0, 0]]}}, "notes_on_the_results": {"notes": ["Through its 12 O, Ba shares faces with 6 Ba, 4 La and 4 Sb, and corners with 12 Ba. Through its 6 O, La shares faces with 8 Ba, and corners with 6 Sb. Through its 6 O, Sb shares faces with 8 Ba, and corners with 6 La.", "The crystal lies 9 meV per atom above another structure of this formula, one from the Materials Project in space group R-3. That structure has a formation energy of −2.863 eV per atom and 16.2 Å³ per atom, and is listed with 10 atoms in its primitive cell. On its own mesh of k-points, that structure's gap is 4.9 eV in r²SCAN. The Materials Project or the COD lists a sample in that space group.", "No moments survive from a start with parallel spins.", "The band gap is direct, at Γ."]}, "run_times": {"relaxation_and_ground_state": ["The learned potential PET-MAD, first guess at the structure, which DFT may not use (10 atoms): 18 s on 4 vCPUs (AMD EPYC).", "r²SCAN single point, 3 runs (10 atoms): from 6 s (4×4×4 k-mesh) to 10 s (4×4×4 k-mesh, spin-polarised) on 4 vCPUs (AMD EPYC), summing to 24 s.", "r²SCAN relaxation (10 atoms, 4×4×4 k-mesh, 5 steps): 8 s on 4 vCPUs (AMD EPYC).", "r²SCAN single point with band energies, 2 runs (10 atoms, 4×4×4 k-mesh): 5 s (bands at 2 k-points) and 8 s (bands at 32 k-points) on 4 vCPUs (AMD EPYC).", "r²SCAN+SOC single point with band energies (10 atoms, 4×4×4 k-mesh, bands at 7 k-points): 13 s on 4 vCPUs (AMD EPYC).", "Together these used 5.1 vCPU-minutes."]}}